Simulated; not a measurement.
{"formula": "Bi2MnSe4", "space_group": "C2/m", "property": "Bader charges", "method": {"name": "r²SCAN+rVV10, with Bader's analysis of the density", "program": "our DFT code", "known_error": "In our tests on over 100 crystals, our DFT code's and VASP's mean charges of an element differed by 0.01 e in the median, and by about 0.3 e at most, in perchlorates, where our DFT code's match a calculation with all the electrons."}, "notes": ["Sites are numbered by element in the order of the structure's list, and are given only where an element's atoms differ by 0.05 e or more.", "A Bader charge is not an oxidation state: in a salt it's usually smaller, and in an alloy it also counts how the atoms share the space.", "Our own script averages the atoms' charges, and gives any maximum of the density on a bond between two like atoms of a non-metal or metalloid to those atoms.", "The values leave out spin–orbit coupling.", "The remaining notes are on the crystal's structure and ground state.", "A crystal with this formula and space group has been made, but this one began from another, predicted structure, and needn't have the same arrangement of atoms.", "Without spin–orbit coupling, the gap in r²SCAN+rVV10 of a compound of Pb, Bi or Po can be far wider than the real one, as it is in PbTe and Bi₂Te₃.", "With spin–orbit coupling a gap in r²SCAN+rVV10 is usually too narrow, so it needn't be nearer the real one than the gap without.", "r²SCAN+rVV10 can choose the wrong magnetic order, or give one to a crystal that really has none."], "caution": "The crystal's structure or ground state is in some doubt; see the notes after the results.", "structure": {"cell": {"a": 14.559, "b": 4.043, "c": 7.15, "beta": 117.18}, "sites": [["Bi", "4i", 0.2725, 0, 0.283], ["Mn", "2a", 0, 0, 0], ["Se", "4i", 0.1102, 0, 0.4292], ["Se", "4i", 0.3823, 0, 0.0256]], "relaxed_in": "r²SCAN+rVV10", "starting_structure": "a calculated one from the Alexandria database"}, "values": {"mean_charges_e": {"Bi": 1.12, "Mn": 1.18, "Se": -0.86}, "charges_of_unlike_sites_e": {"Se1": -0.78, "Se2": -0.93}, "mean_basin_volumes_Å3": {"Bi": 23.9, "Mn": 12.8, "Se": 31.7}}, "ground_state": {"method": "r²SCAN+rVV10", "program": "our DFT code", "energy_above_hull_meV_per_atom": 48, "magnetic_order": "antiferromagnetic"}, "notes_on_the_results": {"notes": ["The remaining notes are on the crystal's structure and ground state.", "Another structure of this formula, one from the Materials Project in space group C2/m too but with its atoms arranged differently, lies 47 meV per atom below the crystal."]}, "run_times": {"this_property": ["Our DFT code, r²SCAN+rVV10 single point with Bader charges (14 atoms, 120 k-points, spin-polarised): 55 s on 16 vCPUs (AMD EPYC)."]}}